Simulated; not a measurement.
{"title": "A matched pair for the selective deposition of Mo: Mo(PhEt)₂, with EtOH as the inhibitor, on TiN(100) and on SiO₂", "precursor": "Mo(PhEt)₂ [bis(ethylbenzene)molybdenum]", "inhibitor": "EtOH [ethanol]", "co-reactant": "H₂ [hydrogen]", "series": ["Selective deposition: each precursor, after EtOH [ethanol], on two surfaces. The first is bare TiN(100), and the second is amorphous SiO₂ with 4.1 OH per nm²", "Selective deposition: Mo(PhEt)₂ [bis(ethylbenzene)molybdenum], after each inhibitor, on two surfaces. The first is bare TiN(100), and the second is amorphous SiO₂ with 4.1 OH per nm²"], "method": "Plane-wave PAW DFT, on periodic slabs. Learned potentials quenched any glass and proposed the poses and paths, and r²SCAN+rVV10 refined the lowest, so it gives the structures, bond lengths and charges. The other functionals' energies are single points on those structures, with hybrids only where the slab has a gap. A lower pose or path may exist, and only a few sorts of first reaction were searched. On a layer those were up to three sorts at what is left of the surface, and one attack on the inhibitor.", "known_errors": "Such calculations failed our test of whether they predict a measured selectivity. A kinetic rule, which we fixed beforehand, turned their energies into a call of growth on one surface, on the other, or with no selectivity. It was right for 22 of 50 published cases (44%), where always saying “no selectivity” is right for 25. Of the 25 selective cases it got 6 and had 3 backwards, and it called 9 of the other 25 selective. Where all the functionals agreed it was right for 19 of 38. On 24 further cases it got 11, as does that same guess. This tests the slabs, the energies and that rule together, and says nothing of any one energy's accuracy. The simpler comparisons of rates that are given here weren't tested themselves, and neither they nor the methods' agreement should be read as a forecast of whether or where a film grows. Each surface is one small, ideal patch, which is taken to stay as it is. A rate is that of the most reactive site that was found, however scarce, so a face with few such sites can seem as reactive as one with many. Steps, grain boundaries, dirt, later reactions, the precursor's decomposition in the gas and the growth of nuclei are left out, so a ratio of first steps' rates isn't a film's selectivity. This method's transition states missed our check against measurements: r²SCAN+rVV10 put 18 of 19, mostly of small molecules on silicon and metals, lower against the gas than experiments do, and was off by 0.38 eV on average (76% of their mean size, or 3.7 decades in a rate at 250 °C), and rev-vdW-DF2 by 0.30 eV (59%). A second check judged r²SCAN+rVV10's mean errors by pass marks that we fixed beforehand. Its measurements are mostly of small molecules, and its desorptions mostly of weakly bound ones, near 200 K. The 55 free-energy barriers to desorption from metals were 22% off, mostly too high, which passes, but is no better than guessing one value for all (rev-vdW-DF2 was 30% off, mostly too low, and misses). Without Au and Ag r²SCAN+rVV10's error is 32%, which would miss. The 31 on bare oxides and graphite were 18% off, which passes (rev-vdW-DF2 was 29% off, and misses). The 20 prefactors of desorption were 1.5 decades off, mostly too high, which only just passes, but is no better than guessing one value for all. The 16 free-energy barriers to a first reaction on metals were 26% off, mostly too low, which misses (rev-vdW-DF2 was 26% off, mostly too low, and misses). The 14 free-energy barriers to a layer's decomposition on metals were 51% off, mostly too high, which misses, and is no better than guessing one value for all (rev-vdW-DF2 was 50% off, and misses). The worst was four times too high, in a perfect layer that left its fragments no free site, and 3 more layers gave no value. The 10 chances that a precursor reacts at a collision were 4.2 decades off, too high in 8, which misses, and is no better than guessing one value for all (rev-vdW-DF2 was 4.0 decades off, too high in 8, and misses). About half of those references are our estimates from the dose that saturates a face, whereas the calculation is for its best site. The 12 chances that H₂ or CH₄ reacts at a collision with a metal were 1.6 decades off, too high in 12, which passes (rev-vdW-DF2 was 1.0 decades off, too high in 10, and passes). The 43 full layers' densities were 27% off, which misses. On metals the outcome was right for 42 of 43 molecules that react on heating, and 18 of 27 that leave whole, which misses. Another 5 of its slowest cases hadn't ended. No rate was checked for a precursor of Mo, Ru or Hf, on a native oxide, or for any precursor on a layer. The SiO₂ slab isn't in its lowest form. The values here count from the slab as it was prepared, unless they say otherwise.", "definitions": "Energies are electronic ones, in eV, with no zero-point term. A binding energy, a top and a reaction energy count from the surface and the molecule apart, and are negative where they lie lower. A reaction's top is its highest saddle, or what stands in for one, and its products may lie higher still. Its barrier is that top above the whole molecule's bound state, as it's given. No barrier was searched between that state and the gas or a path's start, so the desorption barrier is taken as the binding's size. A reaction's values are those of the site where its path was followed, and its product may lie lower at another. A table of the fastest reaction's rates takes each method's own fastest at each temperature. But on a layer each reaction's way in from the gas was followed too, and gives the top where it's the harder step. A layer's loss counts from the intact layer, with any co-reactant apart. It's that of one of the better-held molecules, so a weaker one may go sooner, and the last ones later. A method that has no value for it is given r²SCAN+rVV10's in the fates. Those and the uptakes are a freshly dosed layer's, before any co-reactant. A star marks what is bound to the surface, and ·H a molecule or ligand that has taken up a hydrogen.", "rates": {"about": "Rates are by transition-state theory, from each named method's energies on r²SCAN+rVV10's structures, with a value for each temperature. The spread is the range of the methods' logarithms. rev-vdW-DF2 and optB88-vdW are close kin, so their agreement shows little. Gases are ideal, with their translation, rigid rotation, symmetry number and spin. Calculated vibrations are r²SCAN+rVV10's harmonic ones, of the whole molecule and of the surface's light atoms that it engages. A small imaginary one counts as real, and any under 50 cm⁻¹ is raised to that. Estimated vibrations come from a rule of ours, which turns a gas's rigid motions into soft vibrations and is fitted to calculated ones, so their prefactors are only typical ones. On 919 calculated states, most of them outside that fit, it misses the free energy's thermal part by 12% on average (about 13-fold in a rate at 280 °C), and by far more with bulky ligands, so it's shifted to match a like calculated state where there is one. For a bulky precursor that is bonded or reacting on an insulator's layer, that shift instead comes from fits of ours to how tightly its structure is held, made on about 4,000 calculated states. With each face left out in turn, they miss those states' thermal part by 5% on average (about threefold in a rate at 250 °C). They're less sure in the most crowded states, and at a top that is no saddle. On a conductor's layer the same fits are used, and are less sure, since they were made on insulators. They're corrected there by half of their mean miss on the clean face, for that precursor or else for others. Every site is taken to cover 0.2 nm², to match the calculated one, to ignore its neighbours and to trap each molecule that strikes it while it's empty. Desorption follows from that by detailed balance. “At once” marks a constant over kT/h, about 10¹³ s⁻¹, where this theory fails and no spread is given. A reaction's rate is how fast an unreacted site is converted for good, if that were its only reaction. A product can fall back until its by-product leaves, or until a further step uses it up, which is assumed to take a second. Only the time that a site spends unreacted is counted, so a rate can exceed that step's. A layer's group that leaves as a molecule counts as lost only once it's in the gas. An H atom that splits off an arriving molecule on a metal is assumed not to return. The rate includes the wait for a molecule, so it can't exceed the collisions, and methods that all reach that limit may still differ on the barrier. Tunnelling, other conformers and a weakly bound molecule's free gliding are left out, so the spread isn't the whole error. These are single steps on an ideal face, and not rates of growth.", "celsius": [150, 250, 350], "pressures_Pa": {"precursor": 10, "inhibitor": 100, "co-reactant": 100}}, "surfaces": {"TiN(100)": {"is": "bare TiN(100)", "work_function_eV": {"r²SCAN+rVV10": 2.79}}, "SiO₂": {"is": "amorphous SiO₂ with 4.1 OH per nm²", "note": "This is one patch of 1.5 nm² of one glass, whose sites differ from each other and from other patches'. It has strained small rings, and hollows about 5 Å deep.", "slab's_band_edges_from_the_vacuum_eV": {"r²SCAN+rVV10": {"highest_filled": -8.15, "lowest_empty": -1.93}, "HSE06-D3(BJ)": {"highest_filled": -9.09, "lowest_empty": -1.75}}}}, "precursor_on_the_clean_surfaces": {"SiO₂": {"cell": "1.45 nm², 101 atoms before the gas, 1×1 k-points and 540 eV", "whole_molecule": {"held_by": "no bond or hydrogen bond, going by distances", "shortest_distances_Å": {"its Mo to the face's H": 2.83}, "bader_charge_of_the_bound_molecule_e": 0.12, "binding_energy_eV": {"r²SCAN+rVV10": -1.25, "rev-vdW-DF2": -1.07, "optB88-vdW": -1.46, "HSE06-D3(BJ)": -1.32, "ωB97M-V": -1.36, "spread": "0.39 eV (31%)"}, "vibrations": "calculated", "desorption": {"log10_prefactor_per_second_at_250_C": 18.4, "log10_rate_constant_per_second": {"r²SCAN+rVV10": [7.8, 9.5], "rev-vdW-DF2": [7.4, 9.5, 10.9], "optB88-vdW": [2.8, 5.8, 7.8], "HSE06-D3(BJ)": [4.4, 7.1, 8.9], "ωB97M-V": [4.0, 6.8, 8.6]}}}, "fastest_reaction_by_r²SCAN+rVV10_at_250_C": {"equation": "O–H* + Mo(PhEt)₂ → O–Mo(PhEt)(PhEt·H)*", "doubts": ["Its top is the highest structure on the lowest way through all that DFT's search calculated, and may be no true saddle.", "Some of these results are doubtful; see the notes after them."], "sort": "addition of the face's O–H to its PhEt ligand and its Mo", "lengths_at_its_top_Å": {"O–H, parting": 2.18, "H–C, forming": 1.13, "Mo–O, forming": 3.33}, "bader_charge_of_the_gas's_atoms_at_its_end_e": 0.81, "vibrations": "calculated", "log10_prefactor_per_second_at_250_C": 12.7, "notes_on_the_results": {"doubts": ["An approximate top stands in for its transition state, so its rate is rough. By r²SCAN+rVV10 at 250 °C its product mostly falls back, so its rate rests on the assumed further step, and would be higher if that is quicker.", "Its reaction energy is that of a lower form of the product, to which no way was calculated."]}}, "other_reactions": [{"equation": "Mo(PhEt)₂ → Mo(PhEt)* + PhEt", "doubts": ["Some of these results are doubtful; see the notes after them."], "r²SCAN+rVV10": {"reaction_energy_with_the_by_product_in_the_gas_eV": 1.58}, "notes_on_the_results": {"doubts": ["Its top is a constrained structure, and no saddle."]}}]}}, "inhibitor_on_the_clean_surfaces": {"TiN(100)": {"cell": "1.16 nm², 104 atoms before the gas, 3×3 k-points and 540 eV", "whole_molecule": {"held_by": "1 bond between its O and the face's Ti and 1 hydrogen bond between its H and the face's N", "shortest_distances_Å": {"its O to the face's Ti": 2.28, "its H to the face's N": 2.18}, "bader_charge_of_the_bound_molecule_e": -0.03, "binding_energy_eV": {"r²SCAN+rVV10": -0.9, "rev-vdW-DF2": -0.77, "optB88-vdW": -0.86, "spread": "0.13 eV (14%)"}, "vibrations": "calculated", "desorption": {"log10_prefactor_per_second_at_250_C": 16.7, "log10_rate_constant_per_second": {"r²SCAN+rVV10": [7.2, 9.0], "rev-vdW-DF2": [8.7, 11.2], "optB88-vdW": [7.6, 9.4, 10.5]}}}, "fastest_reaction_by_r²SCAN+rVV10_at_250_C": {"equation": "EtOH → OEt* + H*, by O–H scission, with the H going to the face's N", "doubts": ["Some of these results are doubtful; see the notes after them."], "sort": "scission of its O–H bond at the face's N", "lengths_at_its_top_Å": {"O–H, parting": 1.27, "H–N, forming": 1.26}, "bader_charge_of_the_gas's_atoms_at_its_end_e": -0.27, "vibrations": "calculated", "log10_prefactor_per_second_at_250_C": 12.6, "notes_on_the_results": {"doubts": ["By r²SCAN+rVV10 at 250 °C its H could return within a second, so its rate holds only if that H is carried off."]}}, "other_reactions": [{"equation": "EtOH → C₂H₅O* + H*, by C–H scission, with the H going to the face's N", "notes_on_the_results": {"doubts": ["At 250 °C its product mostly falls back."]}}, {"equation": "EtOH → C₂H₅O* + H*, by C–H scission, on the face's metal atoms"}]}, "SiO₂": {"cell": "1.45 nm², 101 atoms before the gas, 1×1 k-points and 540 eV", "whole_molecule": {"held_by": "1 hydrogen bond between its O and the face's H and 1 hydrogen bond between its H and the face's O", "shortest_distances_Å": {"its O to the face's H": 1.59, "its H to the face's O": 1.91}, "bader_charge_of_the_bound_molecule_e": 0.04, "binding_energy_eV": {"r²SCAN+rVV10": -1.0, "rev-vdW-DF2": -0.98, "optB88-vdW": -1.11, "HSE06-D3(BJ)": -1.01, "ωB97M-V": -0.96, "spread": "0.15 eV (15%)"}, "vibrations": "calculated", "desorption": {"log10_prefactor_per_second_at_250_C": 17.0, "log10_rate_constant_per_second": {"r²SCAN+rVV10": [6.3, 8.3, 9.7], "rev-vdW-DF2": [6.5, 8.5, 9.9], "optB88-vdW": [5.0, 7.3, 8.8], "HSE06-D3(BJ)": [6.1, 8.2, 9.6], "ωB97M-V": [6.7, 8.7, 10.0], "spread": [1.7, 1.4, 1.2]}}}, "fastest_reaction_by_r²SCAN+rVV10_at_250_C": {"equation": "OH* + EtOH → OEt* + H₂O", "doubts": ["Some of these results are doubtful; see the notes after them."], "sort": "condensation of its O–H with the face's O–H group", "lengths_at_its_top_Å": {"O–H, parting": 1.16, "Si–O, forming": 1.79, "H–O, forming": 1.18}, "reaction_energy_with_the_by_product_in_the_gas_eV": {"r²SCAN+rVV10": -0.16, "rev-vdW-DF2": -0.16, "HSE06-D3(BJ)": -0.16, "ωB97M-V": -0.19}, "desorption_barrier_of_the_by_product_eV": "The products lie under 0.1 eV higher apart than where the path ended, which may be a strained state.", "vibrations": "calculated", "log10_prefactor_per_second_at_250_C": 11.5, "notes_on_the_results": {"doubts": ["A stretch of its way has no located saddle, and a higher one may lie there.", "One of its bonds parts where no saddle was located, so its saddle is that of another stage."]}}, "other_reactions": [{"equation": "EtOH → OEt* + H*, by O–H scission, opening one of the face's Si–O bonds", "notes_on_the_results": {"doubts": ["At 250 °C its product mostly falls back.", "A path with a saddle 0.37 eV lower was passed over, for its poorer product or its other stages."]}}]}}, "inhibitor_layers": {"TiN(100)": {"form": "a layer of C₂H₅O from EtOH, held by O–Ti bonds (EtOH → C₂H₅O* + ½ H₂)", "molecules_in_the_cell": 12, "molecules_per_nm2": 6.7, "bonds_to_the_face": {"O–Ti": {"for_each_molecule": 1.0, "mean_Å": 1.82}}, "share_of_the_face_hidden_from_above": 0.98, "widest_opening_from_above_Å": 0.5, "widest_opening_with_one_missing_Å": 2.6, "energy_of_adding_the_first_eV": {"r²SCAN+rVV10": -1.43, "rev-vdW-DF2": -1.22, "optB88-vdW": -1.38, "spread": "0.21 eV (15%)"}, "loss_by_heat": {"equation": "C₂H₅O* → C₂H₅* + O*", "doubts": ["Some of these results are doubtful; see the notes after them."], "reaction_energy_eV": {"r²SCAN+rVV10": 0.72, "rev-vdW-DF2": 0.97, "optB88-vdW": 0.84, "spread": "0.25 eV (35%)"}, "vibrations": "calculated and estimated", "log10_rate_of_crossing_its_top_per_molecule_per_second": {"r²SCAN+rVV10": [-9.0, -4.7, -1.7], "rev-vdW-DF2": [-9.2, -4.8, -1.8], "optB88-vdW": [-8.1, -3.9, -1.1], "spread": [1.1, 0.9, 0.7]}, "notes_on_the_results": {"doubts": ["By r²SCAN+rVV10 at 250 °C its product mostly falls back, so its rate of crossing is an upper limit on its decomposing by this path.", "In C₂H₅O* → C₂H₅* + O* nothing was followed to the gas. Its products lie where the path ended, which may be far above their lowest places. So the molecule may decompose nearly as fast as it crosses that top."]}}, "loss_by_H₂": {"equation": "C₂H₅O* + H₂ → EtOH + H*", "note": "In r²SCAN+rVV10 its top is crossed far faster than this, and the rate is set by the escape of what leaves.", "reaction_energy_with_the_by_product_adsorbed_eV": {"r²SCAN+rVV10": 0.4, "rev-vdW-DF2": 0.48, "optB88-vdW": 0.53, "spread": "0.13 eV (32%)"}, "reaction_energy_with_the_by_product_in_the_gas_eV": {"r²SCAN+rVV10": 2.13, "rev-vdW-DF2": 2.01, "optB88-vdW": 2.23, "spread": "0.22 eV (10%)"}, "vibrations": "calculated", "log10_rate_per_molecule_per_second": {"rev-vdW-DF2": [-15.9, -11.3, -8.1], "optB88-vdW": [-18.5, -13.4, -9.9]}}}, "SiO₂": {"form": "a layer of C₂H₅O from EtOH, held by O–Si bonds, in place of some of the face's OH (EtOH + OH* → C₂H₅O* + H₂O)", "molecules_in_the_cell": 5, "molecules_per_nm2": 3.4, "height_Å": 2.1, "bonds_to_the_face": {"O–Si": {"for_each_molecule": 1.0, "mean_Å": 1.61}}, "hydrogen_bonds": {"the face's O–H to its O": {"for_each_molecule": 0.2, "mean_Å": 2.04}}, "share_of_the_face_hidden_from_above": 0.62, "widest_opening_from_above_Å": 4.2, "widest_opening_with_one_missing_Å": 4.8, "face's_protons_left_in_the_cell": {"O–H": 1}, "energy_of_adding_the_first_eV": {"r²SCAN+rVV10": -0.2, "optB88-vdW": -0.29, "HSE06-D3(BJ)": -0.23, "ωB97M-V": -0.24}, "loss_by_heat": {"equation": "C₂H₅O* + H* → EtOH", "doubts": ["Some of these results are doubtful; see the notes after them."], "reaction_energy_with_the_by_product_in_the_gas_eV": {"r²SCAN+rVV10": 2.22, "rev-vdW-DF2": 2.04, "optB88-vdW": 2.22, "HSE06-D3(BJ)": 2.13, "ωB97M-V": 2.23, "spread": "0.19 eV (9%)"}, "vibrations": "calculated", "log10_rate_per_molecule_per_second": {"r²SCAN+rVV10": [-8.2, -3.4, -0.4], "rev-vdW-DF2": [-6.0, -1.8, 0.8], "optB88-vdW": [-8.2, -3.4, -0.2], "HSE06-D3(BJ)": [-7.1, -2.7, 0.0], "ωB97M-V": [-8.3, -3.6, -0.7], "spread": [2.3, 1.8, 1.5]}, "notes_on_the_results": {"doubts": ["Another proposed path, which might be lower, came to nothing in DFT.", "The step C₂H₅O* + H* → EtOH uses up a cell's 1 remaining acidic H, so by itself it can take at most 1 of its 5 molecules, and only thins the layer."]}}, "loss_by_H₂": {"equation": "C₂H₅O* + H₂ → EtOH + H*", "doubts": ["Some of these results are doubtful; see the notes after them."], "reaction_energy_with_the_by_product_in_the_gas_eV": {"r²SCAN+rVV10": 1.33, "rev-vdW-DF2": 1.22, "optB88-vdW": 1.37, "HSE06-D3(BJ)": 1.21, "ωB97M-V": 1.31, "spread": "0.16 eV (12%)"}, "vibrations": "calculated", "log10_rate_per_molecule_per_second": {"r²SCAN+rVV10": [-22.4, -17.4, -14.0], "rev-vdW-DF2": [-21.8, -16.9, -13.6], "optB88-vdW": [-17.4, -14.0], "HSE06-D3(BJ)": [-22.2, -17.2, -13.8], "ωB97M-V": [-23.6, -18.4, -14.8]}, "notes_on_the_results": {"doubts": ["One of its bonds parts where no saddle was located, so its saddle is that of another stage."]}}, "notes_on_the_results": {"doubts": ["By r²SCAN+rVV10 this form wouldn't be taken up in 100 s at 100 Pa and then stay for a second, between 100 and 300 °C, so the layer may not form."]}}}, "precursor_on_a_full_layer": {"TiN(100)": {"cell": "1.78 nm², with 256 atoms in the slab and its layer, 2×2 k-points and a cutoff of 540 eV", "not_searched": ["The clean face's reaction Mo(PhEt)₂ → C₁₆H₁₉Mo* + H*, by C–H scission, with the H going to the face's N wasn't searched here."], "whole_molecule": {"held_by": "no bond or hydrogen bond, going by distances", "shortest_distances_Å": {"its H to an inhibitor's H": 2.17}, "height_of_its_Mo_above_the_undisturbed_layer's_highest_heavy_atom_Å": 3.9, "bader_charge_of_the_bound_molecule_e": 0.1, "binding_energy_eV": {"r²SCAN+rVV10": -0.67, "rev-vdW-DF2": -0.6, "optB88-vdW": -0.89, "spread": "0.29 eV (43%)"}, "vibrations": "estimated", "desorption": {"log10_rate_constant_per_second": {"r²SCAN+rVV10": [11.8, "at once", "at once"], "rev-vdW-DF2": [12.6, "at once", "at once"], "optB88-vdW": [9.2, 11.0, 12.1], "spread": [3.4, null, null]}}}, "other_reactions": [{"equation": "Mo(PhEt)₂ → C₁₆H₁₉Mo* + H*, by C–H scission, with the H going to an inhibitor's O", "r²SCAN+rVV10": {"reaction_energy_eV": 1.78}, "notes_on_the_results": {"doubts": ["It rises to its products, with no saddle.", "At 250 °C its product mostly falls back."]}}]}, "SiO₂": "It wasn't calculated, since this layer isn't shown to stay at any of these temperatures, by any of the methods."}, "precursor_on_a_layer_with_one_molecule_missing": {"TiN(100)": {"cell": "1.78 nm², with 248 atoms in the slab and its layer, 2×2 k-points and a cutoff of 540 eV", "not_searched": ["The clean face's reaction Mo(PhEt)₂ → C₁₆H₁₉Mo* + H*, by C–H scission, with the H going to the face's N wasn't searched here.", "The products of scission of one of its C–H bonds on the face's metal atoms didn't keep their bonds as DFT relaxed them."], "whole_molecule": {"held_by": "no bond or hydrogen bond, going by distances", "shortest_distances_Å": {"its H to an inhibitor's H": 2.11}, "height_of_its_Mo_above_the_undisturbed_layer's_highest_heavy_atom_Å": 2.5, "bader_charge_of_the_bound_molecule_e": 0.09, "binding_energy_eV": {"r²SCAN+rVV10": -0.89, "rev-vdW-DF2": -0.74, "optB88-vdW": -1.08, "spread": "0.34 eV (38%)"}, "vibrations": "estimated", "desorption": {"log10_prefactor_per_second_at_250_C": 18.4, "log10_rate_constant_per_second": {"r²SCAN+rVV10": [9.2, 11.0, 12.1], "rev-vdW-DF2": [11.0, 12.5, "at once"], "optB88-vdW": [6.9, 9.1, 10.6], "spread": [4.1, 3.4, null]}}}, "fastest_reaction_by_r²SCAN+rVV10_at_250_C": {"equation": "[C₂H₅O]* + Mo(PhEt)₂ → [C₂H₅O]Mo(PhEt)* + PhEt, where the inhibitor's group is in square brackets", "doubts": ["Some of these results are doubtful; see the notes after them."], "sort": "an attack at a lone pair of the inhibitor's O", "lengths_at_its_top_Å": {"Mo–C, parting": 5.38, "Mo–O, forming": 3.03}, "reaction_energy_with_the_by_product_in_the_gas_eV": {"r²SCAN+rVV10": 1.21, "rev-vdW-DF2": 1.46, "optB88-vdW": 1.2, "spread": "0.26 eV (21%)"}, "desorption_barrier_of_the_by_product_eV": {"r²SCAN+rVV10": 0.53, "rev-vdW-DF2": 0.48, "optB88-vdW": 0.7, "spread": "0.22 eV (42%)"}, "vibrations": "estimated", "log10_prefactor_per_second_at_250_C": 14.9, "notes_on_the_results": {"doubts": ["Its saddle wasn't followed down to the reactants and the products."]}}}, "SiO₂": "It wasn't calculated, since this layer isn't shown to stay at any of these temperatures, by any of the methods."}, "run_times": {"about": "Measured hours of all the calculations that this pair draws on, most of which other records share. A card is a GPU.", "programs": ["dft", "dft", "PET-MAD-S 1.6.0", "dft-python", "simple-dftd3 1.7"], "r²SCAN+rVV10": {"core_hours": 3432.41, "card_hours": 0.91}, "rev-vdW-DF2": {"core_hours": 271.28}, "optB88-vdW": {"core_hours": 398.33}, "HSE06-D3(BJ)": {"core_hours": 0.41, "card_hours": 0.2}, "ωB97M-V": {"core_hours": 1.17, "card_hours": 0.33}, "searches, and other runs": {"core_hours": 1145.42, "card_hours": 0.32}}}